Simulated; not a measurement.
{"formula": "Nb5Ge3", "space_group": "I4/mcm", "property": "magnetic order and moments", "units": {"net spin moment": "μB per formula unit"}, "notes": ["A ground state's magnetic order is among collinear orders.", "A ground state's net spin moment is of the spins alone.", "A hybrid's magnetic order is among a few collinear orders from r²SCAN's search.", "The starting structure is a calculated one from the Materials Project, with 16 atoms in the primitive cell.", "Each ground state has the lowest of a few collinear magnetic orders, which needn't be the real crystal's.", "A method without structure_from relaxed the crystal itself. Its time sums all of its runs on this crystal, with any search of magnetic orders. A method with structure_from starts from that ground state, whose runs its time leaves out, and so does one with relaxed_again_from, which then relaxes the crystal by its own method. Runs on elements and free atoms, which many crystals share, are mostly left out too. Machines differ, so like runs' times can differ severalfold. K-points are counted before symmetry."], "calculated": {"the local density approximation": [{"method": "LDA", "program": "our DFT code", "values": {"magnetic order": "none", "net spin moment": 0.0}, "vCPU_hours": 0.15, "longest_run": "Our DFT code, LDA single point (16 atoms, 360 k-points): 16 s on 4 vCPUs (AMD EPYC)"}], "GGAs": [{"method": "AM05", "program": "VASP 6.6.1", "values": {"magnetic order": "none", "net spin moment": 0.0}}, {"method": "BLYP", "program": "our DFT code", "values": {"magnetic order": "none", "net spin moment": 0.0}, "vCPU_hours": 0.14, "longest_run": "Our DFT code, BLYP single point (16 atoms, 160 k-points, spin-polarised, light settings): 18 s on 4 vCPUs (AMD EPYC)"}, {"method": "PBE", "program": "VASP 6.6.1", "values": {"magnetic order": "none", "net spin moment": 0.0}}, {"method": "PBE", "program": "our DFT code", "values": {"magnetic order": "none", "net spin moment": 0.0}, "vCPU_hours": 0.21, "longest_run": "Our DFT code, PBE single point (16 atoms, 320 k-points): 21 s on 4 vCPUs (AMD EPYC)"}, {"method": "PBEsol", "program": "our DFT code", "values": {"magnetic order": "none", "net spin moment": 0.0}, "vCPU_hours": 0.15, "longest_run": "Our DFT code, PBEsol single point (16 atoms, 360 k-points): 17 s on 4 vCPUs (AMD EPYC)"}, {"method": "PBEsol", "program": "VASP 6.6.1", "values": {"magnetic order": "none", "net spin moment": 0.0}}, {"method": "revPBE", "program": "our DFT code", "values": {"magnetic order": "none", "net spin moment": 0.0}, "vCPU_hours": 0.15, "longest_run": "Our DFT code, revPBE single point (16 atoms, 160 k-points, spin-polarised, light settings): 14 s on 4 vCPUs (AMD EPYC)"}, {"method": "RPBE", "program": "our DFT code", "values": {"magnetic order": "none", "net spin moment": 0.0}, "vCPU_hours": 0.26, "longest_run": "Our DFT code, RPBE single point with band energies (16 atoms, 160 k-points, bands at 129 k-points): 29 s on 16 vCPUs (Intel Xeon)"}], "GGAs with dispersion forces": [{"method": "BEEF-vdW", "program": "VASP 6.6.1", "values": {"magnetic order": "none", "net spin moment": 0.0}}, {"method": "optB86b-vdW", "program": "VASP 6.6.1", "values": {"magnetic order": "none", "net spin moment": 0.0}}, {"method": "optB88-vdW", "program": "VASP 6.6.1", "values": {"magnetic order": "none", "net spin moment": 0.0}}, {"method": "PBE+D3", "program": "our DFT code", "values": {"magnetic order": "none", "net spin moment": 0.0}, "vCPU_hours": 0.17, "longest_run": "Our DFT code, PBE+D3 single point (16 atoms, 160 k-points, spin-polarised, light settings): 15 s on 4 vCPUs (AMD EPYC)"}, {"method": "rev-vdW-DF2", "program": "VASP 6.6.1", "values": {"magnetic order": "none", "net spin moment": 0.0}}, {"method": "revPBE+D3", "program": "our DFT code", "values": {"magnetic order": "none", "net spin moment": 0.0}, "vCPU_hours": 0.18, "longest_run": "Our DFT code, revPBE+D3 relaxation (16 atoms, 160 k-points, 7 steps): 17 s on 16 vCPUs (AMD EPYC)"}, {"method": "rVV10", "program": "VASP 6.6.1", "values": {"magnetic order": "none", "net spin moment": 0.0}}, {"method": "vdW-DF-cx", "program": "VASP 6.6.1", "values": {"magnetic order": "none", "net spin moment": 0.0}}, {"method": "vdW-DF2", "program": "VASP 6.6.1", "values": {"magnetic order": "none", "net spin moment": 0.0}}, {"method": "vdW-DF3-opt2", "program": "VASP 6.6.1", "values": {"magnetic order": "none", "net spin moment": 0.0}}], "meta-GGAs": [{"method": "LAK", "program": "VASP 6.6.1", "values": {"magnetic order": "none", "net spin moment": 0.0}}, {"method": "MS2", "program": "VASP 6.6.1", "values": {"magnetic order": "none", "net spin moment": 0.0}}, {"method": "revTPSS", "program": "VASP 6.6.1", "values": {"magnetic order": "none", "net spin moment": 0.0}}, {"method": "r²SCAN", "program": "our DFT code", "values": {"magnetic order": "none", "net spin moment": 0.0}, "vCPU_hours": 0.26, "longest_run": "Our DFT code, r²SCAN single point (16 atoms, 160 k-points, spin-polarised, light settings): 44 s on 4 vCPUs (AMD EPYC)"}, {"method": "r²SCAN", "program": "VASP 6.6.1", "values": {"magnetic order": "none", "net spin moment": 0.0}}, {"method": "r²SCAN", "program": "ABINIT 10.8.3", "values": {"magnetic order": "none", "net spin moment": 0.0}}, {"method": "r²SCAN+D3", "program": "our DFT code", "values": {"magnetic order": "none", "net spin moment": 0.0}, "vCPU_hours": 0.15, "longest_run": "Our DFT code, r²SCAN+D3 single point (16 atoms, 160 k-points, spin-polarised, light settings): 15 s on 4 vCPUs (AMD EPYC)"}, {"method": "r²SCAN+D4", "program": "our DFT code", "values": {"magnetic order": "none", "net spin moment": 0.0}, "vCPU_hours": 0.2, "longest_run": "Our DFT code, r²SCAN+D4 single point (16 atoms, 160 k-points, spin-polarised, light settings): 20 s on 4 vCPUs (AMD EPYC)"}, {"method": "r²SCAN+rVV10", "program": "our DFT code", "values": {"magnetic order": "none", "net spin moment": 0.0}, "vCPU_hours": 0.23, "longest_run": "Our DFT code, r²SCAN+rVV10 single point (16 atoms, 45 k-points, spin-polarised): 11 s on 4 vCPUs (AMD EPYC)"}, {"method": "r²SCAN-L", "program": "VASP 6.6.1", "values": {"magnetic order": "none", "net spin moment": 0.0}}, {"method": "SCAN", "program": "VASP 6.6.1", "values": {"magnetic order": "none", "net spin moment": 0.0}}], "hybrid functionals": [{"method": "B3LYP", "program": "our DFT code", "values": {"magnetic order": "none", "net spin moment": 0.0}, "vCPU_hours": 6.9, "longest_run": "Our DFT code, B3LYP relaxation (16 atoms, 45 k-points, 6 steps): 9.0 min on 16 vCPUs (AMD EPYC)"}, {"method": "HSE06", "program": "our DFT code", "values": {"magnetic order": "none", "net spin moment": 0.0}, "vCPU_hours": 3.6, "longest_run": "Our DFT code, HSE06 relaxation (16 atoms, 45 k-points, 6 steps): 6.0 min on 16 vCPUs (Intel Xeon)"}, {"method": "HSE06", "program": "VASP 6.6.1", "values": {"magnetic order": "none", "net spin moment": 0.0}}, {"method": "HSE06+D3", "program": "our DFT code", "values": {"magnetic order": "none", "net spin moment": 0.0}, "vCPU_hours": 3.5, "longest_run": "Our DFT code, HSE06+D3 relaxation (16 atoms, 45 k-points, 6 steps): 5.4 min on 16 vCPUs (Intel Xeon)"}, {"method": "HSEsol", "program": "our DFT code", "values": {"magnetic order": "none", "net spin moment": 0.0}, "vCPU_hours": 3.1, "longest_run": "Our DFT code, HSEsol single point (16 atoms, 45 k-points, spin-polarised): 4.0 min on 16 vCPUs (AMD EPYC)"}, {"method": "PBE0", "program": "our DFT code", "values": {"magnetic order": "none", "net spin moment": 0.0}, "vCPU_hours": 3.9, "longest_run": "Our DFT code, PBE0 relaxation (16 atoms, 45 k-points, 7 steps): 6.2 min on 16 vCPUs (AMD EPYC)"}, {"method": "r²SCAN0", "program": "our DFT code", "qualified_as": {"magnetic order": "with moments that are too faint to trust"}, "values": {"magnetic order": "ferromagnetic", "net spin moment": 0.49}, "vCPU_hours": 11, "longest_run": "Our DFT code, r²SCAN0 relaxation (16 atoms, 45 k-points, spin-polarised, 5 steps): 18 min on 16 vCPUs (Intel Xeon)"}, {"method": "r²SCANh", "program": "our DFT code", "values": {"magnetic order": "none", "net spin moment": 0.0}, "vCPU_hours": 3.8, "longest_run": "Our DFT code, r²SCANh single point (16 atoms, 45 k-points, spin-polarised): 5.2 min on 16 vCPUs (AMD EPYC)"}]}, "without_a_value": [{"methods": ["OFR2 in VASP"], "why": "It gave no result. The electrons did not reach self-consistency."}]}